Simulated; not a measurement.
{"formula": "La4CoSi", "space_group": "P-1", "property": "altermagnetism and spin splitting", "method": {"name": "r²SCAN", "program": "dft", "known_error": "Its classing of a given order agreed with a second analysis for all 137 antiferromagnets in our tests, so it is as sure as the calculated order and structure."}, "notes": ["These values belong to the calculated collinear order, which may well not be the real one, and another order would have others.", "The remaining notes are on the crystal's structure and ground state.", "r²SCAN puts the magnetic metals Cr, Fe and Co too low in energy beside many of their compounds, so one that has been made can seem unstable, most of all where that element is among its competing phases."], "caution": "The crystal's structure or ground state is in some doubt; see the notes after the results.", "structure": {"cell": {"a": 6.418, "b": 7.665, "c": 8.375, "alpha": 112.56, "beta": 104.38, "gamma": 99.57}, "sites": [["La", "2i", 0.0576, 0.2448, 0.3691], ["La", "2i", 0.2166, 0.3183, 0.8811], ["La", "2i", 0.3366, 0.9334, 0.1054], ["La", "2i", 0.372, 0.7239, 0.4105], ["Co", "2i", 0.1589, 0.9946, 0.4449], ["Si", "2i", 0.4095, 0.6276, 0.7515]], "relaxed_in": "r²SCAN", "starting_structure": "a calculated one from the Alexandria database"}, "values": {"is_altermagnet": false, "largest_spin_moment_within_a_sphere_μB": 0.12}, "ground_state": {"method": "r²SCAN", "program": "dft", "energy_above_hull_meV_per_atom": 62, "magnetic_order": "antiferromagnetic", "kind_of_order_is_decided_in_this_method": false}, "notes_on_the_results": {"notes": ["In the calculated order, spins are opposed in all of the Co–Co pairs at 2.44 Å and in all of the Co–La2 pairs at 2.97 Å. An element's sites are numbered as they come in the structure. The real crystal's pattern can be another.", "It isn't an altermagnet, since a translation takes one spin's atoms to the other's, which makes the two spins' bands the same at every k-point. None of the orders that were searched is one.", "The remaining notes are on the crystal's structure and ground state.", "The crystal's relaxation began in space group C2/c with 12 atoms in the primitive cell, and didn't keep that symmetry.", "The magnetic order is undecided, since the lowest states are too close to rank with confidence. DFT often gives a metal weak moments that the real one lacks, so this one's may not be real."]}}